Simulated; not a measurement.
{"formula": "LaZnSbO", "space_group": "P4/nmm", "property": "Bader charges", "method": {"name": "r²SCAN, with Bader's analysis of the density", "program": "our DFT code", "known_error": "In our tests on over 100 crystals, our DFT code's and VASP's mean charges of an element differed by 0.01 e in the median, and by about 0.3 e at most, in perchlorates, where our DFT code's match a calculation with all the electrons."}, "notes": ["A Bader charge is not an oxidation state: in a salt it's usually smaller, and in an alloy it also counts how the atoms share the space.", "Our own script averages the atoms' charges, and gives any maximum of the density on a bond between two like atoms of a non-metal or metalloid to those atoms.", "The values leave out spin–orbit coupling.", "The remaining notes are on the crystal's structure and ground state.", "With spin–orbit coupling a gap in r²SCAN is usually too narrow, so it needn't be nearer the real one than the gap without."], "caution": "The crystal's structure or ground state is in some doubt; see the notes after the results.", "structure": {"origin_choice": 2, "cell": {"a": 4.227, "c": 9.605}, "sites": [["La", "2c", 0.25, 0.25, 0.3797], ["Zn", "2a", 0.75, 0.25, 0], ["Sb", "2c", 0.25, 0.25, 0.8226], ["O", "2b", 0.75, 0.25, 0.5]], "relaxed_in": "r²SCAN", "starting_structure": "a calculated one from the Materials Project"}, "values": {"mean_charges_e": {"La": 2.0, "Zn": 0.36, "Sb": -1.0, "O": -1.36}, "mean_basin_volumes_Å3": {"La": 20.6, "Zn": 16.0, "Sb": 35.3, "O": 13.9}}, "ground_state": {"method": "r²SCAN", "program": "our DFT code", "energy_above_hull_meV_per_atom": 0, "magnetic_order": "none"}, "notes_on_the_results": {"notes": ["The remaining notes are on the crystal's structure and ground state.", "In r²SCAN, a gap as narrow as this crystal's is often half the real one, or less."]}, "run_times": {"this_property": ["Our DFT code, r²SCAN single point with Bader charges (8 atoms, 256 k-points): 10 s on 4 vCPUs (AMD EPYC)."]}}